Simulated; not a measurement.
{"formula": "SrMoO4", "space_group": "I4_1/a", "property": "the electronic and static permittivities, Born charges and optical vibrations at Γ", "method": {"name": "the dielectric response, starting from the crystal as relaxed in revPBE+D3", "program": "our DFT code", "run_in": "revPBE+D3", "as_run": ["Our DFT code calculated the response to a field and the vibrations at Γ by perturbation theory in revPBE+D3, for the relaxed crystal."], "by_quantity": ["birefringence: revPBE+D3, of the electrons alone, at long wavelengths; in size", "refractive index: revPBE+D3, of the electrons alone, at long wavelengths"], "in_general": "Perturbation theory gives the electronic permittivity and, except in most magnets, the Born charges. Where it can't take the ground state's functional, another stands in. Harmonic vibrations give the ions' part. Against measurements, r²SCAN's electronic permittivity was typically 5% off (HSE06's 2%), at worst 31% high or 66% low, and the top frequency 3%. Across 120 crystals, r²SCAN's static permittivity was typically 4% off below 20, and 21% above. Our DFT code gives the electrons' response and force constants. A repeat uses VASP. Our own scripts take slopes where runs give only forces or Berry phases, impose symmetry and sum rules, find the modes, and apply Gonze and Lee's formulas."}, "notes": ["Our DFT code calculated the response to a field and the vibrations at Γ by perturbation theory in revPBE+D3, for the relaxed crystal."], "structure": {"origin_choice": 2, "cell": {"a": 5.429, "c": 12.103}, "sites": [["Sr", "4a", 0, 0.25, 0.125], ["Mo", "4b", 0, 0.25, 0.625], ["O", "16f", 0.1355, 0.0116, 0.7061]], "relaxed_in": "revPBE+D3", "starting_structure": "a measured one from the Crystallography Open Database"}, "values": {"electronic_permittivity": 3.58, "static_permittivity": 10.0, "refractive_index": 1.893, "birefringence": 0.003, "lowest_optical_vibration_at_Γ_in_cm⁻¹": 97, "highest_vibration_at_Γ_without_the_longitudinal_shift_in_cm⁻¹": 878, "highest_vibration_at_Γ_with_the_longitudinal_shift_in_cm⁻¹": 892}, "notes_on_the_results": {"notes": ["Electronic permittivity ε∞, with the ions held: 3.58 in the plane of a and b and 3.59 along c, with a mean of 3.58. Well below the gap and above the vibrations, the mean gives a refractive index of 1.893, and the birefringence is 0.003, with the higher index for a field along c.", "Born charges in e, as means over directions: Sr +2.94, Mo +4.05, O −1.75 (principal values −3.20, −1.11 and −0.93).", "Static permittivity, with the ions free and the cell held: 10.7 in the plane of a and b and 8.50 along c, with a mean of 9.98. Of the 6.39 that the ions add to the mean, 2.64 comes from the vibration at 124 cm⁻¹ (kinetic energy 69% O and 27% Sr), 1.18 from that at 157 cm⁻¹ (43% O, 37% Sr and 20% Mo) and 0.90 from that at 143 cm⁻¹ (63% Sr and 27% Mo). The polar vibrations' mean frequency, weighted by what each adds and taken over inverse squares, is 152 cm⁻¹.", "Optical vibrations at Γ, without the longitudinal shift, run from 97 to 878 cm⁻¹, and number 33. The lowest one's kinetic energy is 62% Mo, 21% O and 17% Sr, and the highest one's 100% O. With the field that a long polar wave brings, the highest frequency in any direction is 892 cm⁻¹, and that vibration's kinetic energy is 79% O and 21% Mo."]}, "run_times": {"this_calculation": ["Our DFT code, revPBE+D3 DFPT Γ-point phonons, permittivity and Born charges with their ground state (12 atoms, 75 k-points): 38 s on 16 vCPUs (Intel Xeon)."]}}